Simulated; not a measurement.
{"formula": "ZnFeAlO4", "space_group": "Imma", "property": "band gap and magnetic moments under pressure", "method": {"name": "r²SCAN+U (U = 2.5 eV on Fe), from cells of slightly less and more volume with the shape and atoms relaxed, at 0 K", "program": "dft", "known_error": "In our tests of r²SCAN on nine mostly stiff crystals without moments, the gap's dE/d ln V was on average 1.0 eV from the measured one and its dE/dP 7 meV per GPa, though a soft crystal's error per GPa can be many times that, and those tests say nothing of a magnet's slopes."}, "notes": ["The remaining notes are on the crystal's structure and ground state.", "In our tests on oxides, the gap in r²SCAN with a U missed measured ones by 0.5 eV on average, and was about as often too wide as too narrow.", "r²SCAN+U can choose the wrong magnetic order, or give one to a crystal that really has none."], "structure": {"cell": {"a": 5.88, "b": 5.791, "c": 8.305}, "sites": [["Zn", "4e", 0, 0.25, 0.6242], ["Fe", "4c", 0.25, 0.25, 0.25], ["Al", "4a", 0, 0, 0], ["O", "8h", 0, 0.0149, 0.2297], ["O", "8i", 0.2182, 0.25, 0.0064]], "relaxed_in": "r²SCAN+U (U = 2.5 eV on Fe)", "starting_structure": "a guess, made by putting other elements into another crystal's structure, and relaxing or resizing it with learned potentials"}, "values": {"gap_slope_with_pressure_meV_per_GPa": -8.2, "gap_slope_with_log_volume_eV": 1.62, "least_direct_gap_slope_with_log_volume_eV": 1.74, "log_moment_slope_with_log_volume": 0.02, "hydrostatic_bulk_modulus_GPa": 196}, "ground_state": {"method": "r²SCAN+U", "program": "dft", "energy_above_hull_meV_per_atom": 13, "band_gap_eV": 2.01, "magnetic_order": "antiferromagnetic"}, "notes_on_the_results": {"notes": ["With 2% less and more volume (steps of 0.02 in ln V), and the shape and atoms relaxed, in the same magnetic order, the pressure changes by +4.09 and −3.76 GPa, which is a bulk modulus of 196 GPa. Each 1% of volume changes a by 0.34%, b by 0.36% and c by 0.30%.", "The r²SCAN+U gap changes by −34 meV when squeezed and by +31 meV when stretched, so dE/d ln V is 1.62 eV and dE/dP is −8.2 meV per GPa.", "The least direct gap changes by −36 meV when squeezed and by +33 meV when stretched, so its dE/d ln V is 1.74 eV and its dE/dP is −8.9 meV per GPa.", "The integral of the spin density's size, which is 0.71 μB per atom, changes by −0.05% when squeezed and by +0.05% when stretched, so d ln m/d ln V is 0.02."]}, "run_times": {"this_property": ["r²SCAN+U relaxation in a fixed cell, 6 runs (28 atoms, 150 k-points, spin-polarised): from 22 s (2 steps) to 39 s (4 steps) on 16 vCPUs (AMD EPYC), summing to 3.1 min.", "r²SCAN+U single point with band energies, 3 runs (28 atoms, 150 k-points, bands at 48 k-points, spin-polarised): 22 to 31 s each on 16 vCPUs (AMD EPYC), summing to 79 s.", "Together these used 70 vCPU-minutes."]}}